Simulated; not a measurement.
{"formula": "Y3Mg3Au2Al", "space_group": "P-62m", "property": "optical response and colour of a metal", "method": {"name": "r²SCAN", "program": "dft", "known_error": "In our tests on 21 metals, its reflectance near 633 nm missed the measured one by 4 percentage points in the median, but by 19 to 28 in copper, TiN and AuAl₂, and in an earlier test by 38 in VN."}, "notes": ["The spectrum is that of independent particles, without local fields or spin–orbit coupling. The free electrons' damping isn't calculated, but taken as 0.1 eV. The transitions between bands are smeared by 0.1 eV, and their lifetimes, which would smooth peaks and dips, are left out.", "A reflectance is a flat surface's at normal incidence, and the colour is that of its mirror reflection in daylight. They and ε are means over polarisations. The film is free-standing and has that mean ε, and the sunlight is AM1.5G. The sphere is far smaller than the wavelength, and a value for a range is a mean over photon energy.", "r²SCAN puts the filled d bands of Au too high, so any transitions from them begin too low, in a true metal by some tenths of an eV.", "The lowest plasmon is taken as the first energy at which ε₁ rises through zero with an ε₂ under 2, or under 5 if that zero is sharp. The strongest peak of energy loss can lie far higher. Over 8 eV ε₁ often grazes zero, so the plasmon can be many eV wide, and another zero could have counted. Its energy hasn't been tested against measurement."], "values": {"unscreened_plasma_energy_of_free_electrons_eV": 3.8, "least_unscreened_plasma_energy_over_polarisations_eV": 2.94, "polarisation_of_plasmon_and_onset": "along c", "lowest_plasmon_eV": 11.99, "interband_onset_eV": null, "reflectance_percent": {"450 nm": 62, "550 nm": 63, "633 nm": 64, "650 nm": 63}, "permittivity_at_633_nm": {"ε1": -9.0, "ε2": 20}, "interband_ε2": {"0.5 eV": 56, "0.75 eV": 42, "1 eV": 30, "1.25 eV": 30, "1.5 eV": 29, "2 eV": 18, "3 eV": 8.0, "5 eV": 6.8}, "plasmonic_quality_−ε1/ε2_at_633_nm": 0.46, "colour_CIELAB": {"L*": 83, "a*": 1, "b*": 2, "C*": 2}, "sunlight_absorbed_by_an_opaque_piece_percent": 36, "daylight_through_a_10_nm_film_percent": 27, "width_of_hyperbolic_range_eV": 0.0, "absorption_of_a_small_sphere_in_water_um2_per_um3": {"400 to 700 nm": 21, "700 to 1350 nm": 4.8}, "mean_interband_ε2_from_800_to_2500_nm": 35}, "structure": {"cell": {"a": 7.636, "c": 4.104}, "sites": [["Y", "3f", 0.4162, 0, 0], ["Mg", "3g", 0.7512, 0, 0.5], ["Au", "2d", "1/3", "2/3", 0.5], ["Al", "1a", 0, 0, 0]], "relaxed_in": "r²SCAN", "starting_structure": "a calculated one from the Open Quantum Materials Database"}, "ground_state": {"method": "r²SCAN", "program": "dft", "energy_above_hull_meV_per_atom": 45, "magnetic_order": "none"}, "notes_on_the_results": {"notes": ["The free electrons' plasma energy is 3.80 eV (2.9 across c and 5.1 along c). The plasmon is given for light polarised along c, where the crystal conducts best. That polarisation's ε₁ first rises through zero at 4.10 eV, but with an ε₂ of 3.7 that is too damped to count as a plasmon. With such a loss a zero counts only if its width is under a fifth of its energy, and this one's width is 1.10 eV. The lowest zero that is sharp, or has little loss, is the plasmon at 11.99 eV.", "Up to 8 eV, the mean ε₂ of the transitions between bands has a local peak of 6.8 at 5.0 eV. For light polarised along c, the ε₂ of the transitions between bands is already over 1 at 0.3 eV, the lowest energy that is looked at, so no onset is given. A clear window, in which it stays under 1 just above the plasmon, is looked for only where the plasmon lies under 5 eV.", "At 633 nm, depending on the polarisation, it reflects 65% across c and 62% along c, a contrast of 3 points.", "Between 0.5 and 5 eV, a small sphere of it in water absorbs with its most prominent peak at 3.56 eV, where its cross-section for each volume is 86 μm² per μm³ and ε is −2.4 + 3.8i for the polarisation that absorbs most. The sphere's plasmon needs ε₁ near −3.5 and a small ε₂.", "From 4.35 eV to 4.99 eV, ε₁ is negative for one polarisation and positive for another, and that is the widest of several such stretches. But to count as hyperbolic it has to be larger in size than ε₂ in both, and no such range is 0.05 eV wide. Within that stretch it comes nearest at 4.52 eV, where ε is −0.73 + 6.0i across c and 1.7 + 5.8i along c."]}, "run_times": {"this_property": ["r²SCAN single point with independent-particle optics (9 atoms, 396 k-points, 128 bands, k·p interpolation between the k-points): 83 s on 4 vCPUs (AMD EPYC)."]}}